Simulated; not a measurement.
{"formula": "Rb2AgSc3F12", "space_group": "R-3m", "property": "band gap", "method": {"name": "HSE06, without phonons or spin–orbit coupling, but for the values that name the coupling", "program": "dft"}, "notes": ["The change that spin–orbit coupling makes to the gap is from HSE06 made self-consistent with it.", "Coordinates of k are in the reciprocal axes of the conventional cell."], "structure": {"cell": {"a": 7.777, "c": 17.775}, "sites": [["Rb", "6c", 0, 0, 0.3753], ["Ag", "3a", 0, 0, 0], ["Sc", "9d", 0.5, 0, 0.5], ["F", "18h", 0.1269, 0.8731, 0.1632], ["F", "18h", 0.1616, 0.8384, 0.7227]], "relaxed_in": "r²SCAN", "starting_structure": "a calculated one from the Alexandria database"}, "values": {"band_gap_eV": 5.53, "gap_type": "indirect", "valence_top_at": "zone-boundary point k = (0, 0, 1.5)", "conduction_bottom_at": "Γ", "least_direct_gap_eV": 5.61, "least_direct_gap_at": "Γ", "band_gap_with_spin_orbit_eV": 5.38, "least_direct_gap_with_spin_orbit_eV": 5.46}, "ground_state": {"method": "r²SCAN", "program": "dft", "energy_above_hull_meV_per_atom": 48, "band_gap_eV": 4.05, "magnetic_order": "none"}, "notes_on_the_results": {"on_the_method": {"known_error": "In our tests on ten ionic halides to which it gave 4 to 6 eV, HSE06 was 1.1 to 2.6 eV narrower than the measured band gap."}}, "run_times": {"this_property": ["HSE06 single point with band energies (18 atoms, 3×3×3 k-mesh, bands at 3 k-points): 16 s on 16 vCPUs (Intel Xeon).", "r²SCAN+SOC single point with band energies (18 atoms, 3×3×3 k-mesh, with a search for the band edges over many further k-points): 11 s on 16 vCPUs (Intel Xeon).", "HSE06+SOC single point with band energies (18 atoms, 3×3×3 k-mesh, bands at 1 k-point): 2.2 min on 32 vCPUs (Intel Xeon).", "Together these used 78 vCPU-minutes."]}}